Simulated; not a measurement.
{"formula": "CaLa2As3", "space_group": "P-3m1", "property": "Bader charges", "method": {"name": "r²SCAN+rVV10, with Bader's analysis of the density", "program": "our DFT code", "known_error": "In our tests on over 100 crystals, our DFT code's and VASP's mean charges of an element differed by 0.01 e in the median, and by about 0.3 e at most, in perchlorates, where our DFT code's match a calculation with all the electrons."}, "notes": ["Sites are numbered by element in the order of the structure's list, and are given only where an element's atoms differ by 0.05 e or more.", "A Bader charge is not an oxidation state: in a salt it's usually smaller, and in an alloy it also counts how the atoms share the space.", "Our own script averages the atoms' charges, and gives any maximum of the density on a bond between two like atoms of a non-metal or metalloid to those atoms.", "Electrons between the atoms, as in an electride, count as an atom's unless the density has a maximum there."], "structure": {"cell": {"a": 4.351, "c": 10.478}, "sites": [["Ca", "1a", 0, 0, 0], ["La", "2d", "1/3", "2/3", 0.3255], ["As", "1b", 0, 0, 0.5], ["As", "2d", "1/3", "2/3", 0.8345]], "relaxed_in": "r²SCAN+rVV10", "starting_structure": "a calculated one from the Alexandria database"}, "values": {"mean_charges_e": {"Ca": 1.44, "La": 1.65, "As": -1.58}, "charges_of_unlike_sites_e": {"As1": -1.53, "As2": -1.61}, "mean_basin_volumes_Å3": {"Ca": 14.6, "La": 22.9, "As": 37.1}}, "ground_state": {"method": "r²SCAN+rVV10", "program": "our DFT code", "energy_above_hull_meV_per_atom": 114, "magnetic_order": "none"}, "run_times": {"this_property": ["Our DFT code, r²SCAN+rVV10 single point with Bader charges (6 atoms, 576 k-points): 43 s on 4 vCPUs (Intel Xeon)."]}}